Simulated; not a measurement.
{"formula": "Ce3ScO4Br4", "space_group": "Amm2", "property": "orbital make-up of the electronic states", "method": {"name": "r²SCAN+rVV10, with Löwdin's projections of the states", "program": "our DFT code", "known_error": "In our tests on 61 crystals, our DFT code and VASP agreed within 0.05 eV on a centre and 1 point on a share nine times in ten, but another choice of orbitals often changes a share by 10 to 60% of itself, and typically moves a centre by 0.1 eV, or by 0.3 for an early metal's d and 0.7 for a metal's p."}, "notes": ["Our DFT code projects the states on free atoms' orbitals, made orthogonal by Löwdin's method, and our own script averages over energy, so counts and shares are approximate.", "A shell's centre is the mean energy of the middle 80% of its filled states, over all its element's atoms, and its marks are the means around their 10% and 90% points. Its count includes its share of the bonds, so a formally empty shell has one too.", "What a shell has below the lowest energy that is counted, as in the 2s bands of N, O and F, is left out, so its count can be short.", "Energies are from the valence-band top, and states are counted down to −12 eV. A shell may have gaps between its marks, so its centre is a mean and needn't be a level. Weight in a distant band can pull a mark far out, and the centre too.", "The shares of the highest filled and the lowest empty state are means over any states that are degenerate with them. Those within 0.3 eV can differ, since a flatter band nearby can outweigh that state.", "The rest of the states lies in shells that aren't named, such as most elements' outer s, or in no orbital, as between the atoms. Most metals' empty p shells aren't projected on, so their neighbours' counts and shares take in part of that weight.", "The d shells of Ce and Sc are wide enough to take in part of the neighbours' states, so their weight in the filled states can be too high.", "These states are calculated without spin–orbit coupling, which would split Br 4p and Ce 4f.", "The remaining notes are on the crystal's structure and ground state.", "r²SCAN leaves the 4f electron of trivalent Ce at the Fermi level, which can make an insulator a metal. A partly filled 4f shell has several states in r²SCAN, and a calculation can end in one that is up to 0.1 eV per atom above the lowest.", "Beside the open 4f shell of trivalent Ce, Eu or Yb, the gap in r²SCAN+rVV10 usually opens at the 4f levels, and was 4 to 8 times too narrow in our tests on five oxides.", "r²SCAN+rVV10 can choose the wrong magnetic order, or give one to a crystal that really has none."], "caution": "The crystal's structure or ground state is in some doubt; see the notes after the results.", "values": {"filled_shells": {"Ce 5d": {"electrons_per_atom": 1.2, "centre_eV": -5.31, "lower_mark_eV": -6.2, "upper_mark_eV": -3.9}, "Ce 4f": {"electrons_per_atom": 1.2, "centre_eV": -0.58, "lower_mark_eV": -4.4, "upper_mark_eV": 0.0}, "Sc 3d": {"electrons_per_atom": 1.2, "centre_eV": -5.25, "lower_mark_eV": -6.1, "upper_mark_eV": -3.9}, "O 2p": {"electrons_per_atom": 4.7, "centre_eV": -4.9, "lower_mark_eV": -6.1, "upper_mark_eV": -3.6}, "Br 4p": {"electrons_per_atom": 5.4, "centre_eV": -4.33, "lower_mark_eV": -5.8, "upper_mark_eV": -3.3}}, "shares_within_0.3_eV_of_the_valence_band_top_percent": {"Ce 4f": 97, "Ce 5d": 1, "O 2p": 1}, "shares_within_0.3_eV_of_the_conduction_band_bottom_percent": {"Ce 4f": 91, "Ce 5d": 4, "Sc 3d": 2, "O 2p": 1, "Br 4p": 1, "the rest": 1}, "shares_of_the_highest_filled_state_percent": {"Ce 4f": 97, "O 2p": 1, "Ce 5d": 1}, "shares_of_the_lowest_empty_state_percent": {"Ce 4f": 74, "Ce 5d": 20, "Sc 3d": 1, "O 2p": 1, "the rest": 4}}, "structure": {"cell": {"a": 3.95, "b": 7.918, "c": 15.575}, "sites": [["Ce", "2a", 0, 0, 0], ["Ce", "4e", 0.5, 0.2493, 0.1623], ["Sc", "2a", 0, 0, 0.5289], ["O", "2b", 0.5, 0, 0.0814], ["O", "2b", 0.5, 0, 0.5828], ["O", "4d", 0, 0.2364, 0.5819], ["Br", "2a", 0, 0, 0.2563], ["Br", "2a", 0, 0, 0.7644], ["Br", "4e", 0.5, 0.2348, 0.4109]], "relaxed_in": "r²SCAN+rVV10", "starting_structure": "a calculated one, made by putting other elements into a structure from the Materials Project or the Crystallography Open Database and relaxing it with the learned potential PET-OMat"}, "ground_state": {"method": "r²SCAN+rVV10", "program": "our DFT code", "energy_above_hull_meV_per_atom": 47, "magnetic_order": "antiferromagnetic", "kind_of_order_is_decided_in_this_method": false}, "notes_on_the_results": {"notes": ["The remaining notes are on the crystal's structure and ground state.", "The crystal's relaxation moved far from the starting structure.", "The crystal's strongest bonds, judged by their lengths, formed layers before its relaxation, and now form a three-dimensional network.", "The magnetic order is undecided, since the states that were compared may fill their orbitals differently."]}, "run_times": {"this_property": ["Our DFT code, r²SCAN+rVV10 single point with density of states (24 atoms, 4×4×4 k-mesh, 448-point k-mesh for the density of states, spin-polarised): 11 min on 16 vCPUs (Intel Xeon)."]}}